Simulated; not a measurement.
{"formula": "CuHfF6", "space_group": "C2/m", "property": "relaxed structure and formation energy", "method": {"name": "r²SCAN", "program": "dft", "known_error": "On oxides and halides in our tests, it missed measured formation enthalpies by 0.07 eV per atom and volumes by 1% on average. Its competing phases and elements may have used any of our builds. Put on one zero, their energies agreed within 0.13 meV per atom in nine of ten, but about one magnetic run in fifty ended in another state."}, "notes": ["The values with spin–orbit coupling rest on a further run, with no atom moved and the spins started along c. All the others leave it out.", "The hull is built from a list of measured and predicted phases of these elements, in the same method. Most of those were relaxed by a learned potential and then loosely by DFT, which in a few left the potential's cell as it was.", "In our tests the cohesive energies of 22 transition metals missed by 0.4 eV per atom on average, and a compound carries its elements' errors in proportion.", "A label such as F1 counts that element's sites, in the structure's order.", "The formation energy is relative to fcc Cu, hcp Hf and F₂ molecules.", "Its gap is called direct or indirect in the zone of the magnetic cell, which is twice as large as the crystal's primitive cell and folds its bands.", "r²SCAN can choose the wrong magnetic order, or give one to a crystal that really has none."], "caution": "Some of these results are doubtful; see the notes after them.", "structure": {"cell": {"a": 7.728, "b": 7.902, "c": 5.583, "beta": 132.77}, "sites": [["Cu", "2a", 0, 0, 0], ["Hf", "2b", 0, 0.5, 0], ["F", "4g", 0, 0.2459, 0], ["F", "4i", 0.2003, 0, 0.9131], ["F", "4i", 0.3095, 0, 0.5248]], "relaxed_in": "r²SCAN", "before_relaxation": {"source": "a calculated one, made by putting other elements into a structure from the Materials Project or the Crystallography Open Database and relaxing it with the learned potential PET-OMat", "space_group": "C2/m", "cell": {"a": 7.851, "b": 7.911, "c": 5.714, "beta": 132.6}, "sites": [["Cu", "2a", 0, 0, 0], ["Hf", "2b", 0, 0.5, 0], ["F", "4g", 0, 0.2452, 0], ["F", "4i", 0.2095, 0, 0.927], ["F", "4i", 0.3068, 0, 0.5349]]}}, "values": {"formation_energy_eV_per_atom": -3.188, "energy_above_hull_meV_per_atom": 47, "cohesive_energy_eV_per_atom": 5.13, "band_gap_eV": 1.21, "gap_is_direct": false, "least_direct_gap_eV": 1.22, "density_g_per_cm3": 4.72, "volume_Å3_per_atom": 15.64, "magnetic_order": "antiferromagnetic", "kind_of_order_is_decided_in_this_method": true, "net_moment_μB_per_formula_unit": 0.0, "formation_energy_with_spin_orbit_eV_per_atom": -3.186, "band_gap_with_spin_orbit_eV": 1.2, "dimensions_of_bonding": 3, "is_polar": false, "nearest_neighbours_Å": {"Cu–F": 1.91, "Hf–F": 1.98}, "neighbours": {"Cu": "6 F (2 at 1.91, 2 at 1.94 and 2 at 2.19 Å) [CuF₆ octahedron, uneven bonds]", "Hf": "6 F (2 at 1.98, 2 at 2.01 and 2 at 2.02 Å) [HfF₆ octahedron]", "F1": "1 Cu at 1.94 Å and 1 Hf at 2.01 Å (Cu–F–Hf 180°)", "F2": "1 Cu at 1.91 Å and 1 Hf at 2.02 Å (Cu–F–Hf 159°)", "F3": "1 Hf at 1.98 Å and 1 Cu at 2.19 Å (Hf–F–Cu 160°)"}, "shortest_distances_of_other_pairs_Å": {"Cu–Hf": 3.86}, "lowest_mixture_of_other_formulas": [{"formula": "HfF4", "space_group": "P4_2/m", "share_of_atoms": 0.625, "formation_energy_eV_per_atom": -4.076, "structure_is_by_analogy": true}, {"formula": "CuF2", "space_group": "P2_1/c", "share_of_atoms": 0.375, "formation_energy_eV_per_atom": -1.833, "structure_is_from": "the Materials Project"}], "energy_above_that_mixture_meV_per_atom": 47, "lower_form_from_a_second_start": {"space_group": "P-1", "cell": {"a": 5.195, "b": 5.265, "c": 5.488, "alpha": 62.34, "beta": 89.75, "gamma": 62}, "sites": [["Cu", "1a", 0, 0, 0], ["Hf", "1f", 0.5, 0, 0.5], ["F", "2i", 0.1415, 0.1051, 0.2445], ["F", "2i", 0.2401, 0.1139, 0.7516], ["F", "2i", 0.3832, 0.4763, 0.2625]]}}, "notes_on_the_results": {"notes": ["DFT took every step of the relaxation. Its relaxation looked for no distortion of lower symmetry, except any that an order of spins or orbitals brings. A separate calculation of its harmonic phonons, in the same method, gave an imaginary mode. That may mean that the crystal would distort at 0 K, but in a metal or a magnet it can also be only an error of that calculation. These values are for the structure as given.", "Through its 6 F, Cu shares corners with 6 Hf. Through its 6 F, Hf shares corners with 6 Cu.", "Started from a learned potential's guess instead, DFT relaxes the crystal into another form, with space group P-1 and 14.12 Å³ per atom, which is 6 meV per atom lower, and which the energy above the hull doesn't count. That form is antiferromagnetic, with moments of up to 0.81 μB within atomic spheres.", "Neighbours in that form: Cu has 6 F (2 at 1.92, 2 at 1.93 and 2 at 2.20 Å) [CuF₆ octahedron, uneven bonds]. Hf has 6 F (2 at 1.97 and 4 at 2.02 Å) [HfF₆ octahedron]. F1 has 1 Cu at 1.93 Å and 1 Hf at 2.02 Å (Cu–F–Hf 147°). F2 has 1 Cu at 1.92 Å and 1 Hf at 2.02 Å (Cu–F–Hf 146°). F3 has 1 Hf at 1.97 Å and 1 Cu at 2.20 Å (Hf–F–Cu 145°). The shortest Cu–Hf distance is 3.77 Å.", "The other values and the later notes are of the crystal, and not of that form.", "The HfF₄ in the mixture lies 6 meV per atom below a measured form, which is in space group C2/c (COD 1539700).", "Another structure of this formula, one built by analogy in space group R-3, lies 5 meV per atom below the crystal, which counts as a tie, and its volume is about 9% smaller.", "Without a U, the gap in r²SCAN of a compound with moments on an open d shell can be several times too narrow."]}, "run_times": {"relaxation_and_ground_state": ["r²SCAN single point, 13 runs (8 atoms): from 8 s (144 k-points, light settings) to 16 s (288 k-points, spin-polarised, light settings) on 4 vCPUs (AMD EPYC), summing to 2.5 min.", "r²SCAN single point, 21 runs (spin-polarised): from 8 s (16 atoms, 72 k-points, light settings) to 27 s (16 atoms, 180 k-points) on 16 vCPUs (AMD EPYC), summing to 4.4 min.", "r²SCAN relaxation, 8 runs (spin-polarised): from 11 s (8 atoms, 300 k-points, 2 steps) to 44 s (16 atoms, 48 k-points, 17 steps) on 16 vCPUs (AMD EPYC), summing to 2.3 min.", "r²SCAN relaxation (8 atoms, 4×4×4 k-mesh, spin-polarised, 6 steps): 23 s on 4 vCPUs (AMD EPYC).", "r²SCAN single point with band energies, 3 runs (16 atoms, spin-polarised): from 9 s (24 k-points, bands at 14 k-points) to 41 s (180 k-points, bands at 156 k-points) on 16 vCPUs (AMD EPYC), summing to 80 s.", "r²SCAN+SOC single point with band energies (16 atoms, 24 k-points, bands at 14 k-points): 56 s on 16 vCPUs (AMD EPYC).", "Together these used 2.6 vCPU-hours."]}}